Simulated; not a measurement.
{"formula": "In2S3", "space_group": "C2/m", "property": "refractive index and optical absorption", "method": {"name": "r²SCAN by independent particles, moved to HSE06's gap, without excitons, local fields, phonons or spin–orbit coupling", "program": "dft", "known_error": "In our tests on 54 crystals with direct gaps over 1.2 eV, it missed the refractive index measured below the gap by 3% on average, while Abbe numbers were about a quarter too high, and absorption near the edge was often only half the measured."}, "notes": ["The onsets share the error of HSE06's gap. In our tests on 150 semiconductors to which it gave 1 to 4 eV, HSE06 missed the measured gap by 0.3 eV on average, and was up to about 1 eV too narrow in ionic ones."], "caution": "Some of these results are doubtful; see the notes after them.", "values": {"refractive_index_at_long_wavelengths": 2.54, "electronic_permittivity": 6.43, "refractive_index_at_589_nm": 2.77, "refractive_index_at_589_nm_by_polarisation": {"perpendicular to the ab plane": 2.71, "along b": 2.75, "along a": 2.84}, "birefringence_at_long_wavelengths": 0.03, "birefringence_at_589_nm": 0.125, "abbe_number": null, "onset_of_direct_absorption_at_1_per_μm_eV": 1.79, "onset_above_band_gap_eV": 0.36, "onset_of_direct_absorption_at_10_per_μm_eV": 3.13, "direct_absorption_at_589_nm_per_μm": 1.9, "efficiency_of_an_ideal_solar_cell_0.5_μm_thick_by_direct_absorption_percent": 23.3}, "measured": ["Measured on In2S3 (I41/amd): electronic permittivity 6.5.", "Measured on In2S3 (β, I41/amd): electronic permittivity 6.5 (300 K, n-type).", "Measured on In2S3 (γ, P-3m1): refractive index 3.06 (300 K, As-doped).", "Measured on In2S3 (γ, P-3m1): refractive index 2.84 (300 K, Sb-doped)."], "structure": {"cell": {"a": 16.496, "b": 3.947, "c": 7.531, "beta": 102.71}, "sites": [["In", "4i", 0.0883, 0, 0.3036], ["In", "4i", 0.3369, 0, 0.1858], ["S", "4i", 0.1713, 0, 0.0598], ["S", "4i", 0.1825, 0, 0.6063], ["S", "4i", 0.4989, 0, 0.2462]], "relaxed_in": "r²SCAN", "starting_structure": "a calculated one from the Open Quantum Materials Database"}, "ground_state": {"method": "r²SCAN", "program": "dft", "energy_above_hull_meV_per_atom": 30, "magnetic_order": "none"}, "notes_on_the_results": {"notes": ["Every transition is moved up by 0.50 eV, which makes the least direct gap 1.45 eV, as in HSE06. The band gap in HSE06 is 1.43 eV, and without phonons nothing is absorbed between the two.", "The transition across r²SCAN's least direct gap, at Γ, is allowed: its Kane energy 2|p|²/m is 1.44 eV, as a mean over polarisations.", "Direct absorption that is under 1 per μm, but can still matter in a thick piece, begins at the least direct gap of 1.45 eV.", "Some polarisation reaches 1 per μm at 1.48 eV, and at 2.29 eV all of them do, a spread of 0.81 eV. The first polarisation lies at 7° from c and the last along b, 90° apart.", "Up to 8 eV, the mean ε₂, smoothed by 0.1 eV, has peaks of 9.3 at 5.9 eV and 9.0 at 6.9 eV.", "Light of 589 nm lies above the direct gap, so the index there is the real part of a complex one, which we haven't tested and which can change fast with the wavelength. The mean index rises by 0.1323 from 656 to 486 nm, for an Abbe number of 13.4, which doesn't count, since the crystal absorbs at or near those wavelengths.", "Sunlight (AM1.5G) offers 31.8 mA/cm² above the band gap of 1.43 eV, of which a film 500 nm thick on a mirror, with no reflection at its front, absorbs 22.6. With only the radiative loss of a perfect absorber with that gap, a film's efficiency would be 23.3%.", "The remaining notes are on the crystal's structure and ground state.", "The crystal lies 30 meV per atom above another structure of this formula, a measured one (COD 4000813) in space group I4_1/amd.", "At its size, the gap in r²SCAN is typically 20 to 40% too narrow, by our tests, and can be under half the real one."]}, "run_times": {"this_property": ["HSE06 single point with band energies (10 atoms, 80 k-points, bands at 4 k-points): 37 s on 16 vCPUs (Intel Xeon).", "r²SCAN single point with independent-particle optics, 2 runs (10 atoms, 162 k-points): 24 s (1 k-point for the optics, 16 empty bands) and 8.2 min (45 empty bands, k·p interpolation between the k-points) on 4 vCPUs (AMD EPYC).", "Together these used 44 vCPU-minutes."]}}